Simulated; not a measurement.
{"formula": "WIr3", "space_group": "P6_3/mmc", "property": "lattice thermal conductivity", "of": {"temperature_K": 600}, "method": {"name": "the phonons' Boltzmann equation with three-phonon, four-phonon and isotope scattering but none by electrons, and wave-like tunnelling between branches, on forces from r²SCAN", "program": "The DFT code, phono3py 4.13 and FourPhonon 1.3, with our own scripts for the force constants", "known_error": "In our test on six metals, against the lattice's part in published calculations that have the electrons' scattering, three came within 15% and three were about 2 to 4 times too high, and four carbides and nitrides that we checked for their high values were 4 to 9 times too high."}, "notes": ["The conductivity is a mean over directions, for the perfect lattice as it is at 0 K, whether or not that survives to this temperature.", "The force constants were fitted to the forces in 78 randomly displaced supercells, without the long-range forces of Born charges, which need a gap.", "In r²SCAN the crystal has no gap, or one of under 0.1 eV. Heat that electrons carry, which is most of a good metal's, is left out, and so is their scattering of phonons. In our test, InAs, InSb and black phosphorus, whose calculated gaps are under 0.1 eV, came within 13% of their measured conductivities. Cu, TiC and θ-TaN came within 15% of the lattice's part in published calculations that have that scattering, but W was 4 times as high. Al was about 2 to 3.5 times as high as published even without it.", "The strongest bonds set the cubic forces' share, which says little of a loosely held atom.", "The carriers' medians are weighted by the heat that each mode carries, and that of the free path needn't be the product of the other two. These medians follow whichever modes still carry the heat, so more scattering can raise them.", "Branches are counted from the lowest at each wavevector.", "The phonons' mesh has 1,573 wavevectors, and a listed mode's share of the heat is that of all its equivalent wavevectors together. The modes nearest Γ also stand for the longer waves that the mesh misses, so their shares, and those of the lowest frequencies, depend on the mesh. The four-phonon rates are sampled at random, so the lifetime and share of a mode that is scattered mostly that way can be far off.", "Tunnelling between branches is in the conductivity, and is left out of the shares of the heat and of the medians. Tunnelling isn't calculated again for any figure in grains, with one isotope or without four-phonon scattering.", "The grains' walls are taken to scatter every phonon.", "The heat capacity and the diffusivity too are the vibrations' alone.", "The supercells' electrons are smeared by 0.2 eV, which weakens any anomaly that comes from the Fermi surface.", "Wavevectors q are in the reciprocal axes of the conventional cell.", "The values leave out spin–orbit coupling."], "caution": "Some of these results are doubtful; see the notes after them.", "values": {"conductivity_W_per_m_K": 11, "conductivity_by_axis_W_per_m_K": {"a": 8.9, "b": 8.9, "c": 15}, "isotopically_pure_conductivity_W_per_m_K": 11, "conductivity_in_100_nm_grains_W_per_m_K": 8.9, "lattice_thermal_diffusivity_mm2_per_s": 3.8, "isochoric_heat_capacity_MJ_per_m3_K": 2.84, "heat_carriers": {"median_free_path_nm": 16, "median_speed_km_per_s": 1.7, "median_lifetime_ps": 9.8, "percent_of_heat_capacity_that_carries_half_the_heat": 9.3}, "frequency_below_which_heat_is_carried_cm-1": {"50%": 124, "90%": 163}, "percent_of_heat_by_frequency_cm-1": {"0 to 40": 7, "40 to 60": 5, "60 to 80": 7, "80 to 100": 11, "100 to 120": 16, "120 to 140": 23, "140 to 160": 20, "160 to 180": 9, "over 180": 3}, "percent_of_heat_by_branch": {"1": 10, "2": 12, "3": 17, "4": 5, "5": 5, "6": 6, "7 to 24": 46}, "modes_that_carry_the_most_heat": [{"branch": 3, "at": "q = (1/11, 0, 1/13)", "equivalent_wavevectors": 12, "frequency_cm-1": 46, "speed_km_per_s": 5.2, "lifetime_ps": 17, "percent_of_heat": 1.8}, {"branch": 3, "at": "q = (1/11, 0, 0)", "equivalent_wavevectors": 6, "frequency_cm-1": 35, "speed_km_per_s": 5.4, "lifetime_ps": 25, "percent_of_heat": 1.7}, {"branch": 3, "at": "q = (2/11, 1/11, 2/13)", "equivalent_wavevectors": 24, "frequency_cm-1": 103, "speed_km_per_s": 4.1, "lifetime_ps": 12, "percent_of_heat": 1.2}, {"branch": 3, "at": "q = (2/11, 1/11, 1/13)", "equivalent_wavevectors": 24, "frequency_cm-1": 91, "speed_km_per_s": 4.5, "lifetime_ps": 8.4, "percent_of_heat": 1.1}, {"branch": 6, "at": "q = (3/11, 1/11, 2/13)", "equivalent_wavevectors": 24, "frequency_cm-1": 126, "speed_km_per_s": 3.2, "lifetime_ps": 13, "percent_of_heat": 0.8}, {"branch": 9, "at": "q = (3/11, 1/11, 3/13)", "equivalent_wavevectors": 24, "frequency_cm-1": 140, "speed_km_per_s": 3.2, "lifetime_ps": 13, "percent_of_heat": 0.8}, {"branch": 3, "at": "q = (3/11, 0, 1/13)", "equivalent_wavevectors": 12, "frequency_cm-1": 102, "speed_km_per_s": 4.3, "lifetime_ps": 14, "percent_of_heat": 0.8}, {"branch": 3, "at": "q = (1/11, 1/11, 1/13)", "equivalent_wavevectors": 12, "frequency_cm-1": 66, "speed_km_per_s": 5.0, "lifetime_ps": 8.8, "percent_of_heat": 0.8}], "heat_capacity_weighted_anharmonic_linewidth_percent_of_frequency": 0.57, "cubic_forces_at_classical_thermal_displacements_percent_of_harmonic": 18, "four_phonon_percent_of_heat_carrying_phonons_scattering": 29, "tunnelling_percent_of_conductivity": 3}, "structure": {"cell": {"a": 5.507, "c": 4.399}, "sites": [["W", "2c", "1/3", "2/3", 0.25], ["Ir", "6h", 0.8336, 0.6672, 0.25]], "relaxed_in": "r²SCAN", "starting_structure": "a measured one from the Crystallography Open Database"}, "ground_state": {"method": "r²SCAN", "program": "dft", "energy_above_hull_meV_per_atom": 0, "magnetic_order": "none"}, "notes_on_the_results": {"notes": ["Its phonons live so long that scattering by electrons, which is left out, may well dominate. So the conductivity may be several times too high, and fall too fast with temperature.", "The conductivity would be 58% higher without four-phonon scattering, and 4% lower in the relaxation-time approximation. The rise without four-phonon scattering is more than those collisions' share suggests, partly since it rests on modes with little other scattering, which are sampled coarsely.", "Our own correction for the longest sound waves, which phono3py's mesh samples poorly, gives 3% of the conductivity.", "A separate calculation of its harmonic spectrum, by frozen waves, found no imaginary mode at its own wavevectors."]}, "run_times": {"this_property": ["Drawing of randomly displaced supercells: 1 s on 4 vCPUs (AMD EPYC).", "r²SCAN single point, 82 runs: from 15 s (24 atoms, 60 k-points) to 1.8 min (40 atoms, 36 k-points) on 16 vCPUs, summing to 61 min.", "phono3py and FourPhonon, phonon Boltzmann transport with three-phonon scattering and randomly sampled four-phonon processes, after a fit of force constants to given forces (8 atoms, 1,573 three-phonon q-points): 2.5 min on 16 vCPUs (Intel Xeon).", "Together these used 17 vCPU-hours."]}}